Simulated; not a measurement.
{"formula": "La2Pt4Ga3Si", "space_group": "P-4m2", "property": "optical response and colour of a metal", "method": {"name": "r²SCAN", "program": "dft", "known_error": "In our tests on 21 metals, its reflectance near 633 nm missed the measured one by 4 percentage points in the median, but by 19 to 28 in copper, TiN and AuAl₂, and in an earlier test by 38 in VN."}, "notes": ["The spectrum is that of independent particles, without local fields or spin–orbit coupling. The free electrons' damping isn't calculated, but taken as 0.1 eV. The transitions between bands are smeared by 0.1 eV, and their lifetimes, which would smooth peaks and dips, are left out.", "A reflectance is a flat surface's at normal incidence, and the colour is that of its mirror reflection in daylight. They and ε are means over polarisations. The film is free-standing and has that mean ε, and the sunlight is AM1.5G. The sphere is far smaller than the wavelength, and a value for a range is a mean over photon energy. The dip is the lowest clear local minimum from 390 to 750 nm, and its place is only rough.", "r²SCAN misplaces the f levels of La, so the transitions from or to them are unreliable.", "The lowest plasmon is taken as the first energy at which ε₁ rises through zero with an ε₂ under 2, or under 5 if that zero is sharp. The strongest peak of energy loss can lie far higher. Over 8 eV ε₁ often grazes zero, so the plasmon can be many eV wide, and another zero could have counted. Its energy hasn't been tested against measurement."], "values": {"unscreened_plasma_energy_of_free_electrons_eV": 4.06, "least_unscreened_plasma_energy_over_polarisations_eV": 2.3, "polarisation_of_plasmon_and_onset": "across c", "lowest_plasmon_eV": 13.18, "interband_onset_eV": null, "reflectance_percent": {"450 nm": 49, "550 nm": 47, "633 nm": 56, "650 nm": 57}, "permittivity_at_633_nm": {"ε1": -4.6, "ε2": 13}, "dip_in_reflectance": {"wavelength_nm": 520, "reflectance_percent": 44}, "interband_ε2": {"0.5 eV": 69, "0.75 eV": 60, "1 eV": 43, "1.25 eV": 30, "1.5 eV": 19, "2 eV": 13, "3 eV": 8.0, "5 eV": 8.4}, "plasmonic_quality_−ε1/ε2_at_633_nm": 0.36, "colour_CIELAB": {"L*": 75, "a*": 7, "b*": 1, "C*": 7}, "sunlight_absorbed_by_an_opaque_piece_percent": 39, "daylight_through_a_10_nm_film_percent": 36, "width_of_hyperbolic_range_eV": 0.0, "absorption_of_a_small_sphere_in_water_um2_per_um3": {"400 to 700 nm": 22, "700 to 1350 nm": 5.7}, "mean_interband_ε2_from_800_to_2500_nm": 42}, "structure": {"cell": {"a": 4.348, "c": 10.167}, "sites": [["La", "2g", 0, 0.5, 0.2566], ["Pt", "1a", 0, 0, 0], ["Pt", "1b", 0.5, 0.5, 0], ["Pt", "2g", 0, 0.5, 0.6214], ["Ga", "1c", 0.5, 0.5, 0.5], ["Ga", "2g", 0, 0.5, 0.87], ["Si", "1d", 0, 0, 0.5]], "relaxed_in": "r²SCAN", "starting_structure": "a calculated one from the Alexandria database"}, "ground_state": {"method": "r²SCAN", "program": "dft", "energy_above_hull_meV_per_atom": 18, "magnetic_order": "none"}, "notes_on_the_results": {"notes": ["The free electrons' plasma energy is 4.06 eV (4.7 across c and 2.3 along c). The plasmon is given for light polarised across c, where the crystal conducts best. That polarisation's ε₁ first rises through zero at 2.29 eV, but with an ε₂ of 12 that is too damped to count as a plasmon. The lowest zero that is sharp, or has little loss, is the plasmon at 13.18 eV.", "Up to 8 eV, the mean ε₂ of the transitions between bands has a local peak of 9.3 at 4.6 eV. For light polarised across c, the ε₂ of the transitions between bands is already over 1 at 0.3 eV, the lowest energy that is looked at, so no onset is given. A clear window, in which it stays under 1 just above the plasmon, is looked for only where the plasmon lies under 5 eV.", "At 633 nm, depending on the polarisation, it reflects 53% across c and 62% along c, a contrast of 9 points.", "Between 0.5 and 5 eV, a small sphere of it in water absorbs with its most prominent peak at 3.16 eV, where its cross-section for each volume is 38 μm² per μm³ and ε is −1.8 + 7.2i for the polarisation that absorbs most. By 5 eV that cross-section has risen further, to 55. The sphere's plasmon needs ε₁ near −3.5 and a small ε₂.", "From 5.63 eV to 6.85 eV, ε₁ is negative for one polarisation and positive for another, and that is the widest of several such stretches. But to count as hyperbolic it has to be larger in size than ε₂ in both, and no such range is 0.05 eV wide. Within that stretch it comes nearest at 6.24 eV, where ε is 1.1 + 6.0i across c and −1.7 + 5.8i along c."]}, "run_times": {"this_property": ["r²SCAN single point with independent-particle optics (10 atoms, 294 k-points, 147-point k-mesh for the optics, 173 bands, k·p interpolation between the k-points): 1.8 min on 4 vCPUs (AMD EPYC)."]}}